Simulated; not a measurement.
{"formula": "AgAsS", "space_group": "Pnma", "property": "band gap under pressure", "method": {"name": "r²SCAN, from cells of slightly less and more volume with the shape and atoms relaxed, at 0 K", "program": "dft", "known_error": "In our tests of r²SCAN on nine mostly stiff crystals without moments, the gap's dE/d ln V was on average 1.0 eV from the measured one and its dE/dP 7 meV per GPa, though a soft crystal's error per GPa can be many times that."}, "notes": ["The remaining notes are on the crystal's structure and ground state.", "r²SCAN puts Cu's and Ag's filled d levels too high, so such a compound's gap is typically 0.6 to 1.1 eV too narrow, and can close."], "caution": "Some of these results are doubtful; see the notes after them.", "structure": {"cell": {"a": 12.029, "b": 3.863, "c": 6.048}, "sites": [["Ag", "4c", 0.1651, 0.25, 0.066], ["As", "4c", 0.0105, 0.25, 0.3648], ["S", "4c", 0.3431, 0.25, 0.2902]], "relaxed_in": "r²SCAN", "starting_structure": "a calculated one from the Materials Project"}, "values": {"gap_slope_with_pressure_meV_per_GPa": 9.2, "gap_slope_with_log_volume_eV": -0.48, "least_direct_gap_slope_with_log_volume_eV": -1.84, "hydrostatic_bulk_modulus_GPa": 51.9}, "ground_state": {"method": "r²SCAN", "program": "dft", "energy_above_hull_meV_per_atom": 17, "band_gap_eV": 0.11, "magnetic_order": "none"}, "notes_on_the_results": {"notes": ["With 1% less and more volume (steps of 0.01 in ln V), and the shape and atoms relaxed, the pressure changes by +0.53 and −0.50 GPa, which is a bulk modulus of 51.9 GPa. Each 1% of volume changes a by 0.25%, b by 0.56% and c by 0.19%.", "The r²SCAN gap changes by +6 meV when squeezed and by −4 meV when stretched, so dE/d ln V is −0.48 eV and dE/dP is 9.2 meV per GPa.", "The least direct gap changes by +19 meV when squeezed and by −18 meV when stretched, so its dE/d ln V is −1.84 eV and its dE/dP is 35.5 meV per GPa.", "A slope of under 1 eV in the volume is within the method's error, so even its sign is unsure."]}, "run_times": {"this_property": ["r²SCAN relaxation in a fixed cell, 8 runs (12 atoms, 140 k-points): from 9 s (1 step) to 27 s (6 steps) on 16 vCPUs (AMD EPYC), summing to 2.4 min.", "r²SCAN single point with band energies, 3 runs (12 atoms, 80 k-points, bands at 120 k-points): 9 to 17 s each on 16 vCPUs (AMD EPYC), summing to 40 s.", "Together these used 48 vCPU-minutes."]}}